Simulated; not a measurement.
{"formula": "Mn3I7Br", "space_group": "P3m1", "property": "relaxed structure and formation energy", "method": {"name": "r²SCAN+U+rVV10 (U = 1.7 eV on Mn)", "program": "dft", "known_error": "On oxides and halides with a U in our tests, it missed measured formation enthalpies by 0.03 eV per atom and volumes by 2% on average. Its competing phases and elements may have used any of our builds. Put on one zero, their energies agreed within 0.13 meV per atom in nine of ten, but about one magnetic run in fifty ended in another state."}, "notes": ["A learned potential took the relaxation's first steps, and DFT finished it. No distortion of lower symmetry was looked for, except any that an order of spins or orbitals brings, so the crystal may be unstable against one.", "The values with spin–orbit coupling rest on a further run, with no atom moved and the spins started along c. All the others leave it out.", "The hull is built from a list of measured and predicted phases of these elements, in the same method. Most of those were relaxed by a learned potential and then loosely by DFT, which in a few left the potential's cell as it was.", "The energies of the metals with a U, and of O₂, F₂ and Cl₂, each have a shift that is fitted to measured formation enthalpies.", "The states at the Fermi level are averaged over about 0.1 eV.", "A label such as I1 counts that element's sites, in the structure's order.", "The formation energy is relative to Mn's fitted energy, solid I₂ and solid Br₂.", "Our list of phases has no other structure of this formula, so none was compared.", "r²SCAN+U+rVV10 can choose the wrong magnetic order, or give one to a crystal that really has none."], "caution": "Some of these results are doubtful; see the notes after them.", "values": {"formation_energy_eV_per_atom": -0.654, "energy_above_hull_meV_per_atom": 96, "band_gap_eV": 0.0, "states_at_fermi_level_per_eV_per_atom": 0.78, "unenhanced_sommerfeld_coefficient_mJ_per_K2_per_mol_of_atoms": 1.83, "density_g_per_cm3": 5.13, "volume_Å3_per_atom": 33.36, "magnetic_order": "ferromagnetic", "kind_of_order_is_decided_in_this_method": true, "net_moment_μB_per_formula_unit": 13.0, "formation_energy_with_spin_orbit_eV_per_atom": -0.657, "band_gap_with_spin_orbit_eV": 0.0, "states_at_fermi_level_with_spin_orbit_per_eV_per_atom": 0.84, "dimensions_of_bonding": 2, "is_polar": true, "nearest_neighbours_Å": {"Mn–Br": 2.72, "Mn–I": 2.83}, "neighbours": {"Mn": "1 Br at 2.72 Å and 5 I (4 at 2.83 and 1 at 2.90 Å) [MnBrI₅ octahedron]", "I1": "3 Mn at 2.90 Å", "I2": "2 Mn at 2.83 Å (88° apart)", "I3": "2 Mn at 2.83 Å (92° apart)", "Br": "3 Mn at 2.72 Å"}, "shortest_distances_of_other_pairs_Å": {"Mn–Mn": 3.93}, "lowest_mixture_of_other_formulas": [{"formula": "MnI2", "space_group": "P-3m1", "share_of_atoms": 0.682, "formation_energy_eV_per_atom": -0.848, "structure_is_from": "the Materials Project"}, {"formula": "I2", "share_of_atoms": 0.182}, {"formula": "MnBr2", "space_group": "P-3m1", "share_of_atoms": 0.136, "formation_energy_eV_per_atom": -1.259, "structure_is_from": "the Materials Project"}], "energy_above_that_mixture_meV_per_atom": 96}, "structure": {"cell": {"a": 7.985, "c": 6.646}, "sites": [["Mn", "3d", 0.1693, 0.8307, 0], ["I", "1a", 0, 0, 0.2587], ["I", "3d", 0.4985, 0.5015, 0.2525], ["I", "3d", 0.8328, 0.1672, 0.7583], ["Br", "1b", "1/3", "2/3", 0.7755]], "relaxed_in": "r²SCAN+U+rVV10 (U = 1.7 eV on Mn)", "before_relaxation": {"source": "a calculated one from the Alexandria database", "space_group": "P3m1", "cell": {"a": 8.027, "c": 7.459}, "sites": [["Mn", "3d", 0.1685, 0.8315, 0], ["I", "1a", 0, 0, 0.24], ["I", "3d", 0.4951, 0.5049, 0.2126], ["I", "3d", 0.838, 0.162, 0.7918], ["Br", "1b", "1/3", "2/3", 0.7944]]}}, "notes_on_the_results": {"notes": ["Through its 5 I and 1 Br, Mn shares edges with 4 Mn.", "The strongest bonds, judged by their lengths, form layers, and the shortest contact between those is I–I at 4.05 Å.", "Occupations of the d shells' natural orbitals, out of 1 for each spin, with U = 1.7 eV on Mn: Mn, majority 1.00 × 3, 0.99, 0.94 and minority 0.15, 0.12, 0.04, 0.02 × 2.", "The electrons with a U may settle in several states, and this is the lowest that a search found in this cell.", "The crystal comes out as a metal with its U, which suits insulators: a U favours moments, and an order of charges or orbitals that would open a gap can be missed."]}, "run_times": {"relaxation_and_ground_state": ["The learned potential PET-OMat, first guess at the structure, which DFT may not use (11 atoms): 8 s on 4 vCPUs (AMD EPYC).", "r²SCAN+U+rVV10 single point, 9 runs (spin-polarised): from 15 s (11 atoms, 3×3×3 k-mesh) to 1.7 min (22 atoms, 18 k-points) on 4 vCPUs, summing to 5.3 min.", "r²SCAN+U+rVV10 single point, 13 runs (spin-polarised, light settings): from 9 s (11 atoms, 80 k-points) to 49 s (44 atoms, 32 k-points) on 16 vCPUs, summing to 6.6 min.", "r²SCAN+U+rVV10 search for the lowest filling of the orbitals, 3 runs (9 k-points, spin-polarised, light settings): from 23 s (11 atoms) to 62 s (22 atoms) on 4 vCPUs, summing to 2.3 min.", "r²SCAN+U+rVV10 relaxation, 8 runs (spin-polarised): from 42 s (11 atoms, 150 k-points, 5 steps) to 4.6 min (44 atoms, 96 k-points, 3 steps) on 16 vCPUs, summing to 17 min.", "r²SCAN+U+rVV10 single point with band energies, 2 runs (11 atoms, 384 k-points, spin-polarised): 44 s (bands at 3 k-points) and 63 s (bands at 102 k-points) on 16 vCPUs (Intel Xeon).", "r²SCAN+U+rVV10 single point with density of states (11 atoms, 80 k-points, 640-point k-mesh for the density of states, spin-polarised): 29 s on 16 vCPUs (Intel Xeon).", "r²SCAN+U+rVV10+SOC single point with density of states (11 atoms, 80 k-points, 640-point k-mesh for the density of states): 1.7 min on 16 vCPUs (Intel Xeon).", "Together these used 7.8 vCPU-hours."]}}